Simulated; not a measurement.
{"formula": "CaZn2Sn2", "space_group": "C2/m", "property": "Bader charges", "method": {"name": "r²SCAN, with Bader's analysis of the density", "program": "our DFT code", "known_error": "In our tests on over 100 crystals, our DFT code's and VASP's mean charges of an element differed by 0.01 e in the median, and by about 0.3 e at most, in perchlorates, where our DFT code's match a calculation with all the electrons."}, "notes": ["A Bader charge is not an oxidation state: in a salt it's usually smaller, and in an alloy it also counts how the atoms share the space.", "Our own script averages the atoms' charges, and gives any maximum of the density on a bond between two like atoms of a non-metal or metalloid to those atoms.", "Electrons between the atoms, as in an electride, count as an atom's unless the density has a maximum there.", "The values leave out spin–orbit coupling.", "The remaining notes are on the crystal's structure and ground state.", "r²SCAN puts grey tin, the reference for Sn, about 0.1 eV per atom too far below white tin, the metal (against the real difference in Mehl et al., arXiv:2010.07168). So a metal's formation energy can be about 0.1 eV too high for each Sn atom, as our fit to measured intermetallics also finds, with a wide scatter. That changes its energy above the hull only where elemental Sn is a competing phase."], "structure": {"cell": {"a": 6.529, "b": 6.421, "c": 6.374, "beta": 118.55}, "sites": [["Ca", "2a", 0, 0, 0], ["Zn", "4h", 0, 0.197, 0.5], ["Sn", "4i", 0.4271, 0, 0.7475]], "relaxed_in": "r²SCAN", "starting_structure": "a calculated one from the Alexandria database"}, "values": {"mean_charges_e": {"Ca": 1.43, "Zn": -0.09, "Sn": -0.62}, "mean_basin_volumes_Å3": {"Ca": 16.1, "Zn": 18.9, "Sn": 31.8}}, "ground_state": {"method": "r²SCAN", "program": "our DFT code", "energy_above_hull_meV_per_atom": 58, "magnetic_order": "none"}, "run_times": {"this_property": ["Our DFT code, r²SCAN single point with Bader charges (5 atoms, 768 k-points): 17 s on 4 vCPUs (AMD EPYC)."]}}